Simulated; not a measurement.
{"formula": "BiAlSCl4", "space_group": "I-4", "property": "relaxed structure and formation energy", "method": {"name": "r²SCAN+rVV10", "program": "dft", "known_error": "On crystals of molecules or chains in our tests, it missed measured formation enthalpies by 0.07 eV per atom and volumes by 3% on average. Its competing phases and elements may have used any of our builds. Put on one zero, their energies agreed within 0.13 meV per atom in nine of ten, but about one magnetic run in fifty ended in another state."}, "notes": ["A learned potential took the relaxation's first steps, and DFT finished it. No distortion of lower symmetry was looked for, except any that an order of spins or orbitals brings, so the crystal may be unstable against one.", "The values with spin–orbit coupling rest on a further run, with no atom moved. All the others leave it out. In our tests on four compounds of Pb, formation energies lay 0.12 eV per atom below measured enthalpies on average without the coupling, and 0.03 below with it.", "The hull is built from a list of measured and predicted phases of these elements, in the same method. Most of those were relaxed by a learned potential and then loosely by DFT, which in a few left the potential's cell as it was.", "Without spin–orbit coupling, which lowers free atoms of Tl, Pb, Bi and Po, the cohesive energy is too high.", "The cohesive energy is relative to free atoms, and not to free molecules.", "A label such as Cl1 counts that element's sites, in the structure's order.", "Our list of phases has no other structure of this formula, so none was compared.", "Without spin–orbit coupling, the gap in r²SCAN+rVV10 of a compound of Pb, Bi or Po can be far wider than the real one, as it is in PbTe and Bi₂Te₃.", "With spin–orbit coupling a gap in r²SCAN+rVV10 is usually too narrow, so it needn't be nearer the real one than the gap without."], "values": {"formation_energy_eV_per_atom": -1.41, "energy_above_hull_meV_per_atom": 6, "cohesive_energy_eV_per_atom": 3.5, "band_gap_eV": 3.23, "gap_is_direct": false, "least_direct_gap_eV": 3.24, "density_g_per_cm3": 3.56, "volume_Å3_per_atom": 27.3, "magnetic_order": "none", "formation_energy_with_spin_orbit_eV_per_atom": -1.364, "band_gap_with_spin_orbit_eV": 2.11, "least_direct_gap_with_spin_orbit_eV": 2.16, "dimensions_of_bonding": 0, "is_polar": false, "nearest_neighbours_Å": {"Al–Cl": 2.12, "Bi–S": 2.65}, "neighbours": {"Bi": "3 S (1 at 2.65, 1 at 2.67 and 1 at 2.70 Å) and 3 Cl (1 at 2.97 and 2 at 3.07 Å) [1 more Cl at 3.48 Å]", "Al": "4 Cl at 2.12 to 2.17 Å [AlCl₄ tetrahedron, angles 102 to 116°]", "S": "3 Bi (1 at 2.65, 1 at 2.67 and 1 at 2.70 Å)", "Cl1, Cl3 and Cl4": "1 Al at 2.15 to 2.17 Å and 1 Bi at 2.97 to 3.07 Å (Al–Cl–Bi 108 to 126°)", "Cl2": "1 Al at 2.12 Å"}, "shortest_distances_of_other_pairs_Å": {"Bi–Bi": 3.82}, "lowest_mixture_of_other_formulas": [{"formula": "AlCl3", "space_group": "C2/m", "share_of_atoms": 0.571, "formation_energy_eV_per_atom": -1.856, "structure_is_from": "the Materials Project"}, {"formula": "BiSCl", "space_group": "Pnma", "share_of_atoms": 0.429, "formation_energy_eV_per_atom": -0.831, "structure_is_from": "the Materials Project"}], "energy_above_that_mixture_meV_per_atom": 6}, "measured": ["Measured at an unlisted temperature: a = 11.816 Å and c = 11.047 Å (Beck et al., Zeitschrift für anorganische und allgemeine Chemie 630, 2512, 2004; COD 1535034). The relaxed volume is 0.9% smaller. In the measured cell, the relaxed fractional coordinates put every atom within 0.04 Å of its measured place.", "Measured: volume 27.54 Å³/atom (diffraction)."], "structure": {"cell": {"a": 11.78, "c": 11.016}, "sites": [["Bi", "8g", 0.0621, 0.1557, 0.1186], ["Al", "8g", 0.0712, 0.3036, 0.4649], ["S", "8g", 0.055, 0.141, 0.8741], ["Cl", "8g", 0.052, 0.1352, 0.3868], ["Cl", "8g", 0.0886, 0.6321, 0.5211], ["Cl", "8g", 0.106, 0.6537, 0.1809], ["Cl", "8g", 0.1807, 0.3027, 0.6213]], "relaxed_in": "r²SCAN+rVV10", "before_relaxation": {"source": "a measured one from the Crystallography Open Database", "space_group": "I-4", "cell": {"a": 11.816, "c": 11.047}, "sites": [["Bi", "8g", 0.0612, 0.1545, 0.1189], ["Al", "8g", 0.0701, 0.3028, 0.4665], ["S", "8g", 0.0541, 0.1403, 0.8754], ["Cl", "8g", 0.0499, 0.1363, 0.3868], ["Cl", "8g", 0.0883, 0.6327, 0.5215], ["Cl", "8g", 0.107, 0.6534, 0.1779], ["Cl", "8g", 0.1802, 0.3015, 0.6196]]}}, "notes_on_the_results": {"notes": ["Through its 3 S and 3 Cl, Bi shares edges with 3 Bi, and corners with 3 Al. Through its 4 Cl, Al shares corners with 3 Bi.", "The strongest bonds, judged by their lengths, form separate Bi₄Al₄S₄Cl₁₆ groups, and the shortest contact between those is Bi–Cl at 3.07 Å.", "The formation energy is relative to rhombohedral Bi, fcc Al, orthorhombic S₈ and Cl₂ molecules.", "No moments survive from a start with parallel spins.", "The band gap is indirect, from Γ to the zone-boundary point k = (0.5, 0, 0.5). The least direct gap lies at the zone-boundary point k = (0.5, 0.5, 0). Here k is in the reciprocal axes of the conventional cell."]}, "run_times": {"relaxation_and_ground_state": ["r²SCAN+rVV10 single point (28 atoms, 16 k-points, spin-polarised): 11 s on 16 vCPUs (AMD EPYC).", "r²SCAN+rVV10 single point (28 atoms, 2×2×2 k-mesh): 9 s on 4 vCPUs (AMD EPYC).", "r²SCAN+rVV10 relaxation, 2 runs (28 atoms): 15 s (4×4×4 k-mesh, 2 steps) and 19 s (16 k-points, 7 steps) on 16 vCPUs (AMD EPYC).", "r²SCAN+rVV10 single point with band energies, 2 runs (28 atoms, 16 k-points): 20 s (bands at 33 k-points) and 22 s (bands at 29 k-points) on 16 vCPUs.", "r²SCAN+rVV10+SOC single point with band energies, 2 runs (28 atoms, 2×2×2 k-mesh): 23 s (bands at 8 k-points) and 30 s (with a search for the band edges over many further k-points) on 16 vCPUs.", "Together these used 38 vCPU-minutes."]}}